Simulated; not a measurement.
{"series": "C_ad in monolayer WS₂", "what_changes": "the biaxial strain", "about": "These values are gathered from the members' own records, and the series may have further members that aren't given here. A pair of members is compared in the methods that have both. The methods disagree on it if two put it in opposite orders, each by more than any stated margin, and it's otherwise too close to tell if one is within that margin. Signs are counted likewise. A percentage is null where the mean size is within the margin. Agreement between methods doesn't show that they're right.", "quantities": [{"quantity": "the neutral defect's formation energy, with every element from its own phase, in eV", "methods_and_checks": ["Plane-wave DFT, of single defects or pairs in free-standing monolayers, in cells of 72 to 252 sites at Γ, with no spin–orbit coupling. Each charge's lowest shape and spin was searched for, and charged cells are corrected to a lone defect. HSE06, r²SCAN+rVV10 and rev-vdW-DF2 are relaxed on their own lattices. The screened hybrid, whose exact exchange follows the sheet's screening, is a single point on HSE06's structure. X_Y is X on a site of Y, v a vacancy, ad an adatom and i an interstitial. The levels missed their lab check, by about 15% of the gap against 12 that were measured on substrates, and ordered those no better than chance. HSE06's type of doping was right in 24 of 26 cases. No formation energy was checked against a measurement."], "members": [{"member": "-2%", "note": "At the charge 0, r²SCAN+rVV10 has another shape or spin than HSE06, and rev-vdW-DF2 starts from that. At the charge 0 the same atoms were 2.7 eV lower as another defect, in HSE06, which isn't counted.", "HSE06": 6.2, "r²SCAN+rVV10": 5.97, "rev-vdW-DF2": 5.98}, {"member": "0%", "note": "At the charge 0, r²SCAN+rVV10 has another shape or spin than HSE06, and rev-vdW-DF2 starts from that. At the charge 0 the same atoms were 2.7 eV lower as another defect, in HSE06, which isn't counted.", "HSE06": 6.17, "r²SCAN+rVV10": 5.95, "rev-vdW-DF2": 5.97}, {"member": "+2%", "note": "At the charge 0 the same atoms were 2.4 eV lower as another defect, in HSE06, which isn't counted.", "HSE06": 5.81, "r²SCAN+rVV10": 5.63, "rev-vdW-DF2": 5.37}, {"member": "+4%", "note": "At the charge 0 the same atoms were 1.9 eV lower as another defect, in HSE06, which isn't counted.", "HSE06": 5.31, "r²SCAN+rVV10": 5.08}], "agreement": {"margin": 0.1, "all methods": {"on_each_member's_sign": {"agree": 4, "disagree": 0}, "on_each_pair's_order": {"agree": 5, "disagree": 0, "too_close_to_tell": 1}}, "r²SCAN+rVV10 against HSE06": {"on_each_member's_sign": {"agree": 4, "disagree": 0}, "on_each_pair's_order": {"agree": 5, "disagree": 0, "too_close_to_tell": 1}, "mean_difference": -0.215, "mean_absolute_difference_as_percent_of_the_mean_size": 3.7, "mean_absolute_difference_in_changes_between_members_as_percent_of_their_mean_size": 5.3}, "rev-vdW-DF2 against HSE06": {"on_each_member's_sign": {"agree": 3, "disagree": 0}, "on_each_pair's_order": {"agree": 2, "disagree": 0, "too_close_to_tell": 1}, "mean_difference": -0.287, "mean_absolute_difference_as_percent_of_the_mean_size": 4.7, "mean_absolute_difference_in_changes_between_members_as_percent_of_their_mean_size": 61.5}}}, {"quantity": "the (+1/0) level, in eV above the middle of each method's own gap", "methods_and_checks": ["Plane-wave DFT, of single defects or pairs in free-standing monolayers, in cells of 72 to 252 sites at Γ, with no spin–orbit coupling. Each charge's lowest shape and spin was searched for, and charged cells are corrected to a lone defect. HSE06, r²SCAN+rVV10 and rev-vdW-DF2 are relaxed on their own lattices. The screened hybrid, whose exact exchange follows the sheet's screening, is a single point on HSE06's structure. X_Y is X on a site of Y, v a vacancy, ad an adatom and i an interstitial. The levels missed their lab check, by about 15% of the gap against 12 that were measured on substrates, and ordered those no better than chance. HSE06's type of doping was right in 24 of 26 cases. No formation energy was checked against a measurement."], "members": [{"member": "-2%", "note": "HSE06's gap is 2.55 eV. At the charge 0, r²SCAN+rVV10 has another shape or spin than HSE06, and rev-vdW-DF2 starts from that. At the charge +1 the same atoms were 1.9 eV lower as another defect, in r²SCAN+rVV10's rough search, which isn't counted. At the charge 0 the same atoms were 2.7 eV lower as another defect, in HSE06, which isn't counted.", "HSE06": -0.35, "screened hybrid": -0.34, "r²SCAN+rVV10": -0.51, "rev-vdW-DF2": -0.25}, {"member": "0%", "note": "HSE06's gap is 2.36 eV. At the charge 0, r²SCAN+rVV10 has another shape or spin than HSE06, and rev-vdW-DF2 starts from that. At the charge +1 the same atoms were 1.6 eV lower as another defect, in r²SCAN+rVV10's rough search, which isn't counted. At the charge 0 the same atoms were 2.7 eV lower as another defect, in HSE06, which isn't counted.", "HSE06": -0.16, "screened hybrid": -0.11, "r²SCAN+rVV10": -0.18, "rev-vdW-DF2": -0.03}, {"member": "+2%", "note": "HSE06's gap is 1.87 eV. At the charge +1 the same atoms were 1.4 eV lower as another defect, in r²SCAN+rVV10's rough search, which isn't counted. At the charge 0 the same atoms were 2.4 eV lower as another defect, in HSE06, which isn't counted.", "HSE06": -0.06, "screened hybrid": -0.02, "r²SCAN+rVV10": -0.07, "rev-vdW-DF2": -0.19}, {"member": "+4%", "note": "HSE06's gap is 1.38 eV. At the charge +1 the same atoms were 1.3 eV lower as another defect, in r²SCAN+rVV10's rough search, though against the neutral state the counted one then gained most of that in the main cell. At the charge 0 the same atoms were 1.9 eV lower as another defect, in HSE06, which isn't counted.", "HSE06": -0.11, "screened hybrid": -0.13, "r²SCAN+rVV10": -0.19}], "agreement": {"margin": 0.1, "all methods": {"on_each_member's_sign": {"agree": 2, "disagree": 0, "too_close_to_tell": 2}, "on_each_pair's_order": {"agree": 2, "disagree": 1, "too_close_to_tell": 3}}, "screened hybrid against HSE06": {"on_each_member's_sign": {"agree": 3, "disagree": 0, "too_close_to_tell": 1}, "on_each_pair's_order": {"agree": 3, "disagree": 0, "too_close_to_tell": 3}, "mean_difference": 0.02, "mean_absolute_difference_as_percent_of_the_mean_size": 17.6, "mean_absolute_difference_in_changes_between_members_as_percent_of_their_mean_size": 26.1}, "r²SCAN+rVV10 against HSE06": {"on_each_member's_sign": {"agree": 3, "disagree": 0, "too_close_to_tell": 1}, "on_each_pair's_order": {"agree": 3, "disagree": 0, "too_close_to_tell": 3}, "mean_difference": -0.0675, "mean_absolute_difference_as_percent_of_the_mean_size": 39.7, "mean_absolute_difference_in_changes_between_members_as_percent_of_their_mean_size": 55.4}, "rev-vdW-DF2 against HSE06": {"on_each_member's_sign": {"agree": 1, "disagree": 0, "too_close_to_tell": 2}, "on_each_pair's_order": {"agree": 1, "disagree": 0, "too_close_to_tell": 2}, "mean_difference": 0.0333, "mean_absolute_difference_as_percent_of_the_mean_size": 63.2, "mean_absolute_difference_in_changes_between_members_as_percent_of_their_mean_size": 89.7}}}, {"quantity": "the (0/-1) level, in eV above the middle of each method's own gap", "methods_and_checks": ["Plane-wave DFT, of single defects or pairs in free-standing monolayers, in cells of 72 to 252 sites at Γ, with no spin–orbit coupling. Each charge's lowest shape and spin was searched for, and charged cells are corrected to a lone defect. HSE06, r²SCAN+rVV10 and rev-vdW-DF2 are relaxed on their own lattices. The screened hybrid, whose exact exchange follows the sheet's screening, is a single point on HSE06's structure. X_Y is X on a site of Y, v a vacancy, ad an adatom and i an interstitial. The levels missed their lab check, by about 15% of the gap against 12 that were measured on substrates, and ordered those no better than chance. HSE06's type of doping was right in 24 of 26 cases. No formation energy was checked against a measurement."], "members": [{"member": "-2%", "note": "HSE06's gap is 2.55 eV. At the charge 0, r²SCAN+rVV10 has another shape or spin than HSE06, and rev-vdW-DF2 starts from that. At the charge -1, r²SCAN+rVV10 has another shape or spin than HSE06, and rev-vdW-DF2 starts from that. At the charge 0 the same atoms were 2.7 eV lower as another defect, in HSE06, which isn't counted. At the charge -1 the same atoms were 3.9 eV lower as another defect, in r²SCAN+rVV10's rough search, which isn't counted.", "HSE06": 1.07, "screened hybrid": 1.06, "r²SCAN+rVV10": 1.05, "rev-vdW-DF2": 0.89}, {"member": "0%", "note": "HSE06's gap is 2.36 eV. At the charge 0, r²SCAN+rVV10 has another shape or spin than HSE06, and rev-vdW-DF2 starts from that. At the charge 0 the same atoms were 2.7 eV lower as another defect, in HSE06, which isn't counted. At the charge -1 the same atoms were 4.0 eV lower as another defect, in HSE06, which isn't counted.", "HSE06": 1.36, "screened hybrid": 1.14, "r²SCAN+rVV10": 1.18, "rev-vdW-DF2": 0.98}, {"member": "+2%", "note": "HSE06's gap is 1.87 eV. At the charge 0 the same atoms were 2.4 eV lower as another defect, in HSE06, which isn't counted. At the charge -1 the same atoms were 3.6 eV lower as another defect, in r²SCAN+rVV10, which isn't counted.", "HSE06": 0.64, "screened hybrid": 0.65}, {"member": "+4%", "note": "No such level was found in or near the gap."}], "agreement": {"margin": 0.1, "all methods": {"on_each_member's_sign": {"agree": 3, "disagree": 0}, "on_each_pair's_order": {"agree": 2, "disagree": 0, "too_close_to_tell": 1}}, "screened hybrid against HSE06": {"on_each_member's_sign": {"agree": 3, "disagree": 0}, "on_each_pair's_order": {"agree": 2, "disagree": 0, "too_close_to_tell": 1}, "mean_difference": -0.0733, "mean_absolute_difference_as_percent_of_the_mean_size": 7.8, "mean_absolute_difference_in_changes_between_members_as_percent_of_their_mean_size": 31.9}, "r²SCAN+rVV10 against HSE06": {"on_each_member's_sign": {"agree": 2, "disagree": 0}, "on_each_pair's_order": {"agree": 1, "disagree": 0}, "mean_difference": -0.1, "mean_absolute_difference_as_percent_of_the_mean_size": 8.2, "mean_absolute_difference_in_changes_between_members_as_percent_of_their_mean_size": 55.2}, "rev-vdW-DF2 against HSE06": {"on_each_member's_sign": {"agree": 2, "disagree": 0}, "on_each_pair's_order": {"agree": 0, "disagree": 0, "too_close_to_tell": 1}, "mean_difference": -0.28, "mean_absolute_difference_as_percent_of_the_mean_size": 23.0, "mean_absolute_difference_in_changes_between_members_as_percent_of_their_mean_size": 69.0}}}]}